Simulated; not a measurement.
{"formula": "Zr2ON2", "space_group": "C2", "property": "electric field gradients and quadrupole couplings", "method": {"name": "r²SCAN", "program": "dft", "known_error": "In our tests on 74 crystals, 83 quadrupole couplings of various elements lay typically 10% from the measured ones, and within 25% four times in five, though small ones can be far off."}, "notes": ["The gradients are for atoms at rest. Vzz is the tensor's principal value of largest size. A coupling is the size of eQVzz/h, for the isotope's tabulated quadrupole moment Q (Stone, IAEA, INDC(NDS)-0833, 2021). A site's number counts its element's sites in the structure's order.", "The remaining notes are on the crystal's structure and ground state.", "The gap in r²SCAN is typically 20 to 30% too narrow, by our tests."], "caution": "Some of these results are doubtful; see the notes after them.", "structure": {"cell": {"a": 9.627, "b": 5.474, "c": 10.334, "beta": 108.71}, "sites": [["Zr", "4c", 0.0571, 0, 0.1624], ["Zr", "4c", 0.0611, 0.4871, 0.6619], ["Zr", "4c", 0.2012, 0.9952, 0.5881], ["Zr", "4c", 0.2087, 0.4946, 0.0866], ["O", "2a", 0, 0.3115, 0], ["O", "2b", 0, 0.8209, 0.5], ["O", "4c", 0.0972, 0.6625, 0.2589], ["N", "4c", 0.1042, 0.1571, 0.7572], ["N", "4c", 0.1472, 0.8565, 0.0024], ["N", "4c", 0.1507, 0.3634, 0.5054], ["N", "4c", 0.2466, 0.2136, 0.2507]], "relaxed_in": "r²SCAN", "starting_structure": "a calculated one from the Materials Project"}, "values": {"sites": {"Zr1": {"Vzz_1e21_V_per_m2": 8.29, "asymmetry": 0.53, "isotope": "91Zr", "quadrupole_coupling_size_MHz": 35.3, "highest_NQR_line_MHz": 10.1}, "Zr2": {"Vzz_1e21_V_per_m2": 5.14, "asymmetry": 0.15, "isotope": "91Zr", "quadrupole_coupling_size_MHz": 21.9, "highest_NQR_line_MHz": 6.53}, "Zr3": {"Vzz_1e21_V_per_m2": 7.85, "asymmetry": 0.17, "isotope": "91Zr", "quadrupole_coupling_size_MHz": 33.4, "highest_NQR_line_MHz": 9.97}, "Zr4": {"Vzz_1e21_V_per_m2": 7.91, "asymmetry": 0.15, "isotope": "91Zr", "quadrupole_coupling_size_MHz": 33.7, "highest_NQR_line_MHz": 10.1}, "O1": {"Vzz_1e21_V_per_m2": -2.48, "asymmetry": 0.4, "isotope": "17O", "quadrupole_coupling_size_MHz": 1.54, "highest_NQR_line_MHz": 0.448}, "O2": {"Vzz_1e21_V_per_m2": -1.77, "asymmetry": 0.32, "isotope": "17O", "quadrupole_coupling_size_MHz": 1.1, "highest_NQR_line_MHz": 0.322}, "O3": {"Vzz_1e21_V_per_m2": -2.16, "asymmetry": 0.4, "isotope": "17O", "quadrupole_coupling_size_MHz": 1.33, "highest_NQR_line_MHz": 0.389}, "N1": {"Vzz_1e21_V_per_m2": -1.82, "asymmetry": 0.92, "Vzz_axis": "towards a neighbouring Zr", "isotope": "14N", "quadrupole_coupling_size_MHz": 0.898, "highest_NQR_line_MHz": 0.879}, "N2": {"Vzz_1e21_V_per_m2": -1.3, "asymmetry": 0.5, "Vzz_axis": "at 17° to its shortest bond (to Zr)", "isotope": "14N", "quadrupole_coupling_size_MHz": 0.641, "highest_NQR_line_MHz": 0.561}, "N3": {"Vzz_1e21_V_per_m2": 1.39, "asymmetry": 0.54, "Vzz_axis": "at 85° to its shortest bond (to Zr)", "isotope": "14N", "quadrupole_coupling_size_MHz": 0.686, "highest_NQR_line_MHz": 0.607}, "N4": {"Vzz_1e21_V_per_m2": -0.92, "asymmetry": 0.72, "Vzz_axis": "at 37° to its shortest bond (to Zr)", "isotope": "14N", "quadrupole_coupling_size_MHz": 0.456, "highest_NQR_line_MHz": 0.425}}}, "ground_state": {"method": "r²SCAN", "program": "dft", "energy_above_hull_meV_per_atom": 87, "magnetic_order": "none"}, "notes_on_the_results": {"notes": ["By Löwdin's projections, N1's p orbital along the axis of Vzz holds 1.44 electrons, and the two across it 1.42 each on average; N2's p orbital along the axis of Vzz holds 1.44 electrons, and the two across it 1.42 each on average; N3's p orbital along the axis of Vzz holds 1.40 electrons, and the two across it 1.45 each on average. These counts move charge from anions to cations, so they compare only between sites with like neighbours, and to about 0.03 electron. In our tests an imbalance of under 0.2 electron followed the gradient poorly.", "Where the asymmetry is near 1, Vzz's sign and axis say little.", "The remaining notes are on the crystal's structure and ground state.", "The crystal lies 87 meV per atom above another structure of this formula, one from the Materials Project in space group P1."]}, "run_times": {"this_property": ["r²SCAN single point with electric field gradients (20 atoms, 192 k-points): 26 s on 16 vCPUs (Intel Xeon).", "r²SCAN single point (20 atoms, 192 k-points): 35 s on 16 vCPUs (Intel Xeon).", "Together these used 16 vCPU-minutes."]}}